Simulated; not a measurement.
{"formula": "EuTiO3", "space_group": "Pm-3m", "property": "each d shell's own U and V, and the gap and moments with them", "method": {"name": "linear response for U and V, starting from the crystal as relaxed in HSE06", "program": "dft", "settings": {"element": "Ti"}, "run_in": "PBEsol+U+V", "in_general": "U, the repulsion within a d shell, and V, that with the ligands' p shells, come from their occupations' response to shifted levels, self-consistently in PBEsol, on the ground state's structure and magnetic order. A U belongs to its functional and orbitals, here the 2+ ions'. Gaps missed measured ones by 0.7 eV on average. A 3d oxide's valence top can be falsely O p, as in LiCoO₂. The DFT code calculates the states, their responses and each U and V. Our own scripts take means, gaps and orbitals' shares from its outputs, and the middle of any V that it gives only as a range."}, "caution": "Some of these results are doubtful; see the notes after them.", "structure": {"cell": {"a": 3.895}, "sites": [["Eu", "1a", 0, 0, 0], ["Ti", "1b", 0.5, 0.5, 0.5], ["O", "3c", 0, 0.5, 0.5]], "relaxed_in": "HSE06", "starting_structure": "a measured one from the Crystallography Open Database"}, "values": {"mean_U_by_linear_response_in_eV": null, "mean_V_to_the_ligands_by_linear_response_in_eV": null, "band_gap_by_PBEsol+U+V_in_eV": null, "largest_moment_of_an_atom_by_PBEsol+U+V_in_μB": null, "d_share_of_the_valence-band_top_by_PBEsol+U+V_in_%": null}, "notes_on_the_results": {"notes": ["Linear response in the DFT code, in PBEsol, gives this crystal no U. With a first guess of U, 6 eV on Ti, the lowest state that was found in this cell has moments, and a gap of under 0.3 eV or none. The f electrons of Eu have no U, which may be why. In our tests the response of a magnetic metal seldom gave a sound U."], "on_the_method": {"caveats": ["The f electrons of Eu have no U, which may be why. In our tests the response of a magnetic metal seldom gave a sound U."]}}, "run_times": {"this_calculation": ["PBEsol+U+V ground-state search (10 atoms, 2×2×2 k-mesh, spin-polarised): 16 s on 16 vCPUs (AMD EPYC)."]}}